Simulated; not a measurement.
{"fragment": "O", "formula": "O", "covered_by": "(EtCp)*, 2 in the cell, or 1.3 a nm²", "abbreviations": {"EtCp": "ethylcyclopentadienyl, C7H9"}, "face": "Ru(0001)", "about": "Part of a network of reactions for the thermal atomic layer deposition of Ru on itself. The slab was cut from the crystal at rev-vdW-DF2's lattice (a = 2.711, c = 4.276 Å), and is 6.4 Å thick, with its lowest 50% of atoms held. In rev-vdW-DF2's tests of this slab with Cl, CO and an adatom, a finer k-mesh than the energies' moved an energy of adsorption by up to 0.01 eV (0.5%), a wider cell (where the site was the same) by 0.01 eV (0.6%), and more held layers by 0.07 eV (3.3%), where the percentages are of those energies' mean size.", "method": "Plane-wave PAW DFT in our DFT code. rev-vdW-DF2 made the structures and vibrations, from starts that learned potentials proposed, and r²SCAN+rVV10, optB88-vdW and RPBE are single points on those structures. optB88-vdW is close kin to rev-vdW-DF2, so their agreement shows little. RPBE has no dispersion, so it binds large fragments too weakly, to the slab and to each other. A star marks what is adsorbed. Energies are electronic, with no zero-point energy unless they say so. PET-MAD ran with D3 dispersion. The slab is Ru100, with its lowest 50 atoms held, in a cell of 1.59 nm² by 25 Å, with a dipole correction. Its k-mesh is 2×2 shifted for structures and 3×3 shifted for energies, which are extrapolated from a Gaussian smearing of 0.2 eV. Each energy had a search for lower electronic states. rev-vdW-DF2's also tested for a magnet, and the other methods have spin only where it found one. In a bond or a structure the slab's atoms are marked (s) and the layer's (l), and z is from the slab's highest atom under the layer alone. Atoms count as bonded within 1.22 times the sum of their covalent radii plus 0.1 Å, and hollows of different stacking aren't told apart. Wavenumbers are with the slab held still, so by the reduced mass the stretch of a bond to one of its atoms is too low, by up to about half where that atom is much the lighter. The layer is held still too, so the stretch of a heavy atom's bond to one of its light atoms can be several times too low. The layer's copies are spectators, and whatever the equation names is added to them. Every structure has that same count, which stay whole on the slab but are arranged anew, and its energy is taken against the layer alone, as its own search arranged it, which needn't be the lowest way. What is added can squeeze the spectators into the rest of a small cell, which can cost more than on a wide face at this coverage. Only a metal atom that is added, bare or in a complex, may bond to spectators, and not if one of its ligands is their like. Any other bond to one counts as another species, and so as another step. Whether such a layer would form, or last at a process's temperature, isn't tested here.", "the_layer_alone_in_rev-vdW-DF2": {"copies_by_their_bonds": {"C to 1 Ru (×5)": 2}}, "known_errors": ["Against 9 binding energies of H, O and small molecules on Ru, Rh and Ir, derived from measurements, the mean absolute error was 0.33 eV (29% of the mean size) in rev-vdW-DF2, 0.49 (43%) in r²SCAN+rVV10, 0.33 (29%) in optB88-vdW and 0.29 (25%) in RPBE. In rev-vdW-DF2, all of them were too strong. RPBE's error is mostly that of NH₃ and two alkanes, which it binds too weakly or not at all. In rev-vdW-DF2, 7 differences between them of over 0.2 eV (0.61 on average) were 25% off, and 100% had the right sign. So rev-vdW-DF2 missed our pass mark (0.2 eV and 25%, with differences under 50% off and 85% right in sign). Trends between faces are barely tested. No measured case had a halogen, a precursor or a large ligand, or was on Mo or a compound.", "That check is of clean faces. Among spectators only two values were checked, water's binding among O on Ru and CO's barrier to burning among O on Rh (with 0.44 of a layer, against the measured 0.5), and the mean absolute error was 0.18 eV (20% of the mean size) in rev-vdW-DF2, 0.33 (37%) in r²SCAN+rVV10, 0.18 (21%) in optB88-vdW and 0.27 (30%) in RPBE. These are too few for a pass.", "A lower arrangement may exist. A fragment that is no step's reactant has seldom had such a start.", "Of 161 random states and tops on covered faces, a search twice as long from another seed found one lower by over 0.1 eV for 29 (18%), by 1.12 eV at most, and only a higher one for 25. It found one for 1 of the 2 that had none.", "In 14 random cases with no spin in the narrower cells, VASP's r²SCAN+rVV10 gave the saddles' heights over their two ends within 0.008 eV of this program's on average (1.0% of their mean size), and 0.04 eV at worst."], "search": "The learned potential PET-MAD relaxed 56 starts, and then 32 changes to the lowest. Another learned potential relaxed the lowest again. DFT relaxed 4 of the proposed structures.", "reaction": "H2O(g) → O* + H2(g)", "its_energy_eV": {"covered": {"rev-vdW-DF2": -0.68, "r²SCAN+rVV10": -0.77, "optB88-vdW": -0.72, "RPBE": -0.2, "range": "0.57 eV, 96% of their mean size (0.09 eV without RPBE)", "signs": "agree"}, "clean": {"rev-vdW-DF2": -0.63, "r²SCAN+rVV10": -0.72, "optB88-vdW": -0.68, "RPBE": -0.18}}, "rise_from_the_clean_face_eV": {"rev-vdW-DF2": -0.04, "r²SCAN+rVV10": -0.05, "optB88-vdW": -0.04, "RPBE": -0.01, "range": "0.04 eV, of values near zero (0.01 eV without RPBE)", "signs": "too near zero to tell"}, "in_rev-vdW-DF2": {"bonded": "O to 3 Ru", "bonded_on_the_clean_face": "O to 3 Ru", "bonds_to_the_slab_Å": {"O1–Ru(s)": [1.99, 2.0, 2.0]}, "bader_charge_e": -0.88, "work_function_eV": {"the_layer_alone": 4.08, "with_it": 4.07}, "wavenumbers_cm-1": "384 389 468", "to_the_nearest_spectators_Å": ["O1–H(l) 4.62", "O1–H(l) 5.09"], "structure_Å": "O1 0.00 0.00 1.09; Ru(s) -1.43 -0.82 -0.03; Ru(s) 1.43 -0.82 -0.04; Ru(s) 0.00 1.65 -0.03; H(l) 0.98 -4.28 2.51; H(l) -3.28 -3.71 2.25"}, "notes": ["Some of the clean face's values are from a cell of another width."], "run_times": ["a search for a fragment's layers with the learned potential PET-MAD (244 atoms): 4,527 s on 16 vCPUs (AMD EPYC).", "anneals by molecular dynamics, and relaxations with a learned potential, and not DFT (132 atoms): 118 s on one shared H100.", "relaxations with a learned potential, and not DFT, 2 runs (132 to 133 atoms): 2 s each on one shared H100.", "rev-vdW-DF2 relaxation of a slab in our DFT code, 8 runs (132 to 133 atoms): 571 to 2,883 s each on 16 vCPUs (AMD EPYC, Intel Xeon).", "rev-vdW-DF2 single point on a slab in our DFT code, with a search for lower electronic states, 4 runs (132 to 133 atoms): 70 to 3,570 s each on 16 vCPUs (AMD EPYC, Intel Xeon).", "a search for a fragment's poses with the learned potential PET-MAD (101 atoms): 40 s on 16 vCPUs (AMD EPYC).", "a search for a fragment's poses among spectators with the learned potential PET-MAD (133 atoms): 313 s on 16 vCPUs (Intel Xeon).", "r²SCAN+rVV10 single point on a slab in our DFT code, with a search for lower electronic states, 2 runs (132 to 133 atoms): 433 to 1,544 s each on 16 vCPUs (AMD EPYC, Intel Xeon).", "optB88-vdW single point on a slab in our DFT code, with a search for lower electronic states, 2 runs (132 to 133 atoms): 393 to 575 s each on 16 vCPUs (Intel Xeon).", "RPBE single point on a slab in our DFT code, with a search for lower electronic states, 2 runs (132 to 133 atoms): 114 to 130 s each on 16 vCPUs (AMD EPYC, Intel Xeon).", "rev-vdW-DF2 force constants of an adsorbate by finite differences in our DFT code (133 atoms): 414 s on 16 vCPUs (Intel Xeon)."]}